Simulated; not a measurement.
{"film": "PtSi", "face": "PtSi(011)", "precursor": "Pt(PF3)4", "co_reactants": ["Si2H6"], "about": "A calculated cycle of thermal atomic layer deposition (ALD), in growth on one face of the film itself, so it says nothing of nucleation on another material. Its values are calculated, and use a measurement only where they say so. The precursor and the process may never have been tried, and volatility wasn't calculated. * marks an adsorbed species, (g) a gas and (s) a solid. Formulas show which atoms are joined, and no multiple bonds.", "caveat": "In rev-vdW-DF2's tests of this slab with Cl, CO and an adatom, a finer k-mesh than the energies' moved an energy of adsorption by up to 0.02 eV (1.4%), and more held layers by 0.11 eV (9.7%), where the percentages are of those energies' mean size.", "series": ["Thermal ALD on PtSi(011) with Si2H6, in which the metal's precursor changes", "Thermal ALD on PtSi(011) from Pt(PF3)4, in which the co-reactant changes", "Thermal ALD from Pt(PF3)4 and Si2H6, in which the film or its face changes"], "conditions": "Pt(PF3)4 at 10 Pa for 2 s, then Si2H6 at 100 Pa for 10 s, each followed by 5 s in vacuum.", "method": {"slab": "The slab was cut from the crystal at rev-vdW-DF2's lattice (a = 5.657, b = 3.626, c = 5.967 Å), and is 8.2 Å thick, with its lowest 50% of atoms held and Si outermost. In rev-vdW-DF2 it had the lowest surface energy of 37 endings of 9 low-index faces that aren't polar, each in its smallest cell, at chemical potentials midway between those of the film's equilibria with its two neighbouring solids.", "dft": "Plane-wave PAW DFT in our DFT code. Each adsorbed fragment and each step was calculated alone on a slab about 11 to 14 Å wide. Learned potentials proposed poses and paths, and rev-vdW-DF2 gave the structures and the adsorbates' harmonic vibrations. r²SCAN+rVV10, optB88-vdW and RPBE are single points on those. optB88-vdW is close kin to rev-vdW-DF2, so their agreement shows little. RPBE has no dispersion, and can leave a molecule unbound on those structures, which acts as a false barrier to its landing, so its kinetics means little for bulky precursors.", "network": "The steps were listed by rule: the loss of each ligand, the scissions of small fragments, chosen transfers of H and of ligands, and the ways to volatile products. A step outside that list may be faster. A metal complex or silane that any of our cycles doses is taken only in the pose in which it lands, even where a step makes it on the face. Some have a form that is lower by 0.2 to about 2 eV, so such a step can be far too slow.", "rates": "Harmonic transition-state theory, on the adsorbates' own modes less a saddle's lowest, with those under 50 cm⁻¹ raised to that, and ideal gases with their full entropy. There's no tunnelling, and equivalent paths count once. Diffusion and a molecule's landing in its adsorbed state are assumed to have no barrier. An atom joins or leaves a solid, with no barrier, as a bare adatom. On a flat face a lone one usually lies well above the solid, so the last ligand may leave more easily at a real step or island. A metal atom can also do so with one of the face's O, as at a kink, and in a further run with one halogen. Either can give etching, which may or may not be real. Where DFT's layers of a compound film's own elements, or of Al or Zn, gather into islands, atoms also pass straight between those and the solids, which can speed etching as well as growth, though a step's values are a lone adatom's. Other atoms first have to leave theirs.", "simulation": "Our own mean-field rate equations, with 15 sites a nm² and nothing fitted to measurements, ran from the clean face for up to 100 cycles. Residues can go on building up for thousands, so even a growth that isn't marked as still changing may later fall, or stop. By-products never return, one with a metal, Si or B but no C or H leaves no faster than its vapour pressure in that functional allows (where it isn't also a reactant, and the calculated solids and 100 Pa of O2 can make it up; RPBE's is often many powers of ten above the others', and can give false etching), and the face keeps its structure. In a cycle, residues stay on top and block the face, and a solid that their chemical potentials favour is only noted. The precursor was also run by itself, on the steps that all its cycles on this face share, and once more with its metal's carbides, nitrides, oxides and phosphides free to grow and one atomic layer of the film within reach. Any carbon of its own can also become graphite, with no barrier, in a third such run, and in no other. In those three its own O, and its N except on a nitride, are crowded as its other fragments are. No other solid has a surface of its own, so the model can miss the growth of an oxide that ends a real window. The cycles ended sooner only where they repeated exactly, or were very slow to integrate. Any others are marked as still changing if their deposit varied by over 5% plus 0.005 atoms a nm² in the last 30, unless they swing. A swing's mean can depend on the time steps. The metal and each calculated compound of the film's two elements can grow, with no barrier to nucleation or to mixing, though a bare metal atom reaches a compound only through its pure solid, and one atomic layer of the earlier film can react in each cycle, or in the whole of a reactant's run by itself. Many windows rest on that depth. Pt2Si3 is left out, as it's unstable to PtSi and Si at 300 °C in all four functionals. Si or B that nothing takes up stays adsorbed, so its dose limits itself by assumption. Bare foreign adatoms that are under 1e-20 a site name no solid, unless the face also holds islands of them, or bare carbon chains.", "crowding": "A fragment's binding weakens as in DFT's layers of it, or of one with the same two or more atoms other than H, and steeply beyond the densest, which a small cell can make too sharp for a large ligand. Any other, and NH3, is raised by the layer's spreading pressure times its van der Waals footprint, and if it's volatile by at most its binding. Any attraction in DFT's layers is left out, unless single atoms gather into islands. A gas with a calculated vapour pressure counts as volatile above 1e-4 Pa, a sharp switch that can itself start or stop the growth. Only this cycle's own layers lend their curves, so another cycle on this face may crowd the same fragment differently. A molecule that may lie on top of the layer takes almost no room, so one that evaporates slowly can pile up past a layer. A metal complex's saddle is raised as its reactants are, and any other by the mean of its two sides. There are no hydrogen bonds between unlike species, so NH3 and H2O are hindered too much. In 5678 of our rev-vdW-DF2 calculations of a fragment or a saddle in a layer of another, made after this rule was chosen, the mean rise was 0.52 eV, and 0.80 eV by this rule, whose mean error was 0.50 eV (77% of the rises' mean size). 40% of those layers were of O, CO, Cl or F, and 75% on pure metals. A full layer can jam, since a step's products need their whole size in it, which can give a false lack of growth. Growth can be very sensitive to those sizes: making one residue 7% smaller cut one cycle's a hundredfold, and giving fragments that differ only in H their own sizes, in place of one, moved some onsets by over 200 K, in several functionals alike. The model also assumes that H crowds only H, that bare metal atoms crowd only each other, that a co-reactant's own O, N, halogen, Si, B, Al or Zn species crowd only each other (but for O beside a halide or oxide precursor), and that all the rest crowd each other. In DFT's layers those groups do crowd each other. The assumption stands in for a real layer's defects and for reactions on top of it, so the groups' amounts can add up to more than a real face holds. One further run has a single group."}, "checks_against_measurements": ["This model missed our pass mark against published processes (70% of each outcome right, and temperatures within 50 K, better than guessing their median and 75% in order). So did an earlier version, whose cases guided its changes. It ran at its own doses, on flat faces, and is fitted to no case, but wasn't built blind to any. Growth counted, self-limited or not, at any temperature that the paper tried, unless one foreign solid stayed favoured. The figures are rev-vdW-DF2's. Its new cases are too few for a pass. Of 6 processes that grew the metal, it grew it in 3, but all of those are just old cases with one more dose. In 6 that grew an oxide or a nitride, it grew no metal, but nothing else either. For 7 precursors, its temperatures of decomposition were a mean 219 K from the published ones (42% of the absolute temperature; +162 K with its sign), or 120 K (23%; +40 K) if their carbon can become graphite, against 85 K for guessing their median. Many of the published ones are only upper bounds, and one is disputed. On the old cases, which are no test of the changes, it grew the metal in 19 of the 24 that did (RPBE in 4, and rev-vdW-DF2 in 2 if every adsorbate crowds every other), and wrongly in 3 of the 11 that didn't. It was off by 78 K (16%; +58 K) in 18 lowest reported temperatures of growth, against 47 K for guessing, and by 267 K (50%; +255 K) in 8 of decomposition, or 126 K (24%; +37 K) with graphite, against 86 K. Temperatures outside 50 to 650 °C count as those ends, and without graphite 9 of the 15 precursors didn't decompose below 650 °C. Most of the processes that grew the metal burn the ligands of Ru, Rh or Ir, and none confirms the model's growth from a chloride, or of a silicide or an aluminide.", "Against the tabulated enthalpies of 26 whole reactions of 12 precursors (halides, carbonyls and RuO₄), for each molecule of precursor, the mean absolute error was 1.57 eV (47% of the mean size) in rev-vdW-DF2, 1.59 (47%) in r²SCAN+rVV10, 1.94 (57%) in optB88-vdW and 1.76 (52%) in RPBE. Every one was too far uphill in every method, so the methods' spread doesn't show this error. VASP repeated three of them in all but RPBE, and was a further 0.05 to 0.36 eV uphill (2% to 13% of the error). In rev-vdW-DF2, 93 differences between them of over 0.3 eV (5.1 on average) were 15% off, and 95% had the right sign. So rev-vdW-DF2 missed our pass mark (0.5 eV and 15%). For 3 that burn two precursors' ligands, the mean absolute error was 5.53 eV (8.9% of the mean size) in rev-vdW-DF2, 4.46 (7.1%) in r²SCAN+rVV10, 5.67 (9.1%) in optB88-vdW and 4.88 (7.8%) in RPBE. So rev-vdW-DF2 missed our pass mark (the same).", "Against 15 barriers of small molecules on Ru, Rh, Ir and NiAl, derived from measurements (three are those of functionals that match molecular beams, one of them RPBE), the mean absolute error was 0.41 eV (46% of the mean size) in rev-vdW-DF2, 0.50 (55%) in r²SCAN+rVV10, 0.35 (39%) in optB88-vdW and 0.16 (18%) in RPBE. On average rev-vdW-DF2 put the 7 from the gas 0.56 eV (77%) too low, the 5 splittings on the surface 0.29 eV (31%) too low and the 3 recombinations 0.28 eV (22%) too high. In rev-vdW-DF2, 29 differences between them of over 0.2 eV (0.87 on average) were 58% off, and 86% had the right sign. So rev-vdW-DF2 missed our pass mark (0.2 eV and 25%, with differences under 50% off and 85% right in sign). RPBE met it. Trends between faces are barely tested. No measured case had a halogen, a precursor or a large ligand, or was on Mo or a silicide.", "Against 9 binding energies of H, O and small molecules on Ru, Rh and Ir, derived from measurements, the mean absolute error was 0.33 eV (29% of the mean size) in rev-vdW-DF2, 0.49 (43%) in r²SCAN+rVV10, 0.33 (29%) in optB88-vdW and 0.29 (25%) in RPBE. In rev-vdW-DF2, all of them were too strong. RPBE's error is mostly that of NH₃ and two alkanes, which it binds too weakly or not at all. In rev-vdW-DF2, 7 differences between them of over 0.2 eV (0.61 on average) were 25% off, and 100% had the right sign. So rev-vdW-DF2 missed our pass mark (0.2 eV and 25%, with differences under 50% off and 85% right in sign). Trends between faces are barely tested. No measured case had a halogen, a precursor or a large ligand, or was on Mo or a compound."], "this_network": {"fragments": 34, "steps": {"with a saddle": 35, "with no saddle on their lowest proposed path": 1, "dropped, since a fragment of theirs falls apart by itself": 1}, "layers": 9}, "how_steps_are_given": "Each functional's list is the reaction energy and the barrier (electronic, in eV), and log10 of the rate constant per second at 200, 300 and 400 °C. All are for the bare face, and count from reactants that lie apart, so crowding changes them. A rate is the constant times each reactant's coverage, and a landing's is for one site at its dose's pressure. The bonds and the prefactor are rev-vdW-DF2's, and the prefactor goes with the electronic barrier at 300 °C. The lists of fastest steps rank only scissions, chosen transfers and desorption, and not additions or most other reverse steps, which may be faster.", "cycle": {"simulation": "rev-vdW-DF2's at 225 °C", "its last cycle's balance for each Pt atom, to two figures, without traces but with side reactions, which an endless supply of gas can make huge": "Pt(PF3)4(g) + 0.5 Si2H6(g) → PtSi(s) + 4 PF3(g) + 1.5 H2(g)", "route": "One closed route along that cycle's net flows, for one unit of PtSi. Others run beside it, so its net reaction needn't be the balance.", "net": {"reaction": "Pt(PF3)4(g) + 1/2 Si2H6(g) → PtSi(s) + 4 PF3(g) + 3/2 H2(g)", "electronic energy, and free energy at 200, 300 and 400 °C with each gas at 1 bar, in eV": {"rev-vdW-DF2": [0.1, -2.94, -3.51, -4.07], "r²SCAN+rVV10": [0.9, -2.15, -2.71, -3.27], "optB88-vdW": [0.19, -2.85, -3.42, -3.98], "RPBE": [0.15, -2.9, -3.47, -4.03]}, "agreement": "The functionals agree on the sign at 300 °C, where they differ by up to 0.80 eV, or 24% of its mean size.", "by_other_methods": {"about": "Enthalpy at 298 K, partly from measurement. The gases and the solid's free atoms are in each method, in Gaussians, with rev-vdW-DF2's vibrations. The atoms condense by their elements' measured enthalpies of sublimation (CRC Handbook, 2000), and a compound forms from its elements in rev-vdW-DF2. It has no spin–orbit coupling, whose lowering of a heavy atom would put deposition further downhill. No rate or simulation uses it. Against the tabulated enthalpies of 12 reductions of gaseous halides and oxides by H₂, the mean absolute error was 0.46 eV (20% of the mean size) in ωB97M-V, 0.55 (23%) in ωB97M(2) and 0.35 (15%) in CCSD(T). So ωB97M-V missed our pass mark (0.5 eV and 15%). On the 26 reactions by which the slabs' methods were checked, the mean absolute error was 0.72 eV (21% of the mean size) in ωB97M-V, 0.85 (25%) in ωB97M(2) and 0.32 (9.4%) in CCSD(T). On the 3 that burn ligands, the mean absolute error was 1.68 eV (2.7% of the mean size) in ωB97M-V, 1.68 (2.7%) in ωB97M(2) and 0.32 (2.1%) in CCSD(T) (on the 1 that gave a value). No scored case had Rh or Ir.", "enthalpy_at_25_°C_eV": {"CCSD(T)": 0.02, "ωB97M-V": -0.16, "ωB97M(2)": 0.33}}}, "doses": [{"dose": "Pt(PF3)4", "sum": "Pt(PF3)4(g) + Si* → PtSi(s) + 4 PF3(g)", "steps": [{"step": "Pt(PF3)4(g) → Pt(PF3)4*", "rev-vdW-DF2": [-0.52, 0.0, 3.5, 3.4, 2.9], "r²SCAN+rVV10": [-0.66, 0.0, 3.5, 3.5, 3.5], "optB88-vdW": [-0.73, 0.0, 3.5, 3.5, 3.5], "RPBE": [0.27, 0.27, -4.2, -3.5, -2.9]}, {"step": "Pt(PF3)4* → Pt(PF3)3* + PF3*", "note": "Its top is the highest of several saddles.", "rev-vdW-DF2": [-0.8, 0.45, 7.6, 8.5, 9.0], "r²SCAN+rVV10": [-1.0, 0.34, 8.8, 9.4, 9.9], "optB88-vdW": [-0.74, 0.42, 7.9, 8.7, 9.3], "RPBE": [0.1, 1.14, 0.3, 2.4, 3.9], "bonds_at_the_saddle": "Pt–P 2.44 Å", "log10_prefactor": 12.4}, {"step": "Pt(PF3)3* → Pt(PF3)2* + PF3*", "rev-vdW-DF2": [-0.38, 0.36, 9.7, 10.4, 10.8], "r²SCAN+rVV10": [-0.52, 0.48, 8.4, 9.3, 9.9], "optB88-vdW": [-0.27, 0.34, 9.9, 10.5, 11.0], "RPBE": [-0.21, 0.34, 9.9, 10.5, 11.0], "bonds_at_the_saddle": "Pt–P 2.78 Å", "log10_prefactor": 13.5}, {"step": "Pt(PF3)2* → Pt(PF3)* + PF3*", "rev-vdW-DF2": [0.64, 0.89, 3.6, 5.3, 6.4], "r²SCAN+rVV10": [0.73, 1.08, 1.6, 3.6, 5.0], "optB88-vdW": [0.64, 0.85, 4.0, 5.6, 6.7], "RPBE": [0.62, 0.93, 3.2, 4.9, 6.1], "bonds_at_the_saddle": "Pt–P 3.22 Å", "log10_prefactor": 13.1}, {"step": "Pt(PF3)* → Pt* + PF3*", "rev-vdW-DF2": [1.43, 1.55, -2.6, 0.3, 2.3], "r²SCAN+rVV10": [1.61, 1.87, -6.1, -2.6, -0.2], "optB88-vdW": [1.4, 1.48, -2.0, 0.7, 2.6], "RPBE": [2.0, 2.0, -8.3, -4.5, -1.9], "bonds_at_the_saddle": "Pt–P 3.18 Å", "log10_prefactor": 13.8}, {"step": "PF3* → PF3(g)", "times": "4", "rev-vdW-DF2": [0.45, 0.45, 12.8, 13.1, 13.1], "r²SCAN+rVV10": [0.71, 0.71, 9.9, 11.0, 11.8], "optB88-vdW": [0.45, 0.45, 12.7, 13.1, 13.1], "RPBE": [-0.21, 0.0, 13.0, 13.1, 13.1], "log10_prefactor": 17.0}, {"step": "Pt* → Pt(s)", "reaction_energy_eV": {"rev-vdW-DF2": -0.51, "r²SCAN+rVV10": -0.51, "optB88-vdW": -0.49, "RPBE": -0.42}}, {"step": "Pt(s) + Si* → PtSi(s)", "reaction_energy_eV": {"rev-vdW-DF2": -1.54, "r²SCAN+rVV10": -1.6, "optB88-vdW": -1.52, "RPBE": -1.53}}]}, {"dose": "Si2H6", "sum": "1/2 Si2H6(g) → 3/2 H2(g) + Si*", "steps": [{"step": "Si2H6(g) → Si2H6*", "times": "1/2", "rev-vdW-DF2": [-0.35, 0.0, 5.0, 5.0, 4.9], "r²SCAN+rVV10": [-0.37, 0.0, 5.0, 5.0, 4.9], "optB88-vdW": [-0.44, 0.0, 5.0, 5.0, 4.9], "RPBE": [0.22, 0.22, 0.3, 1.0, 1.5]}, {"step": "Si2H6* → SiH3SiH2* + H*", "times": "1/2", "rev-vdW-DF2": [-1.4, 0.25, 9.8, 10.1, 10.4], "r²SCAN+rVV10": [-1.71, 0.18, 10.5, 10.7, 10.9], "optB88-vdW": [-1.34, 0.33, 9.0, 9.5, 9.8], "RPBE": [-1.36, 0.28, 9.5, 9.9, 10.2], "bonds_at_the_saddle": "Si–H 1.71 Å", "log10_prefactor": 12.3}, {"step": "SiH3SiH2* → SiH2* + SiH3*", "times": "1/2", "rev-vdW-DF2": [-0.44, 0.71, 5.1, 6.4, 7.4], "r²SCAN+rVV10": [-0.54, 0.79, 4.4, 5.8, 6.8], "optB88-vdW": [-0.37, 0.82, 4.1, 5.5, 6.6], "RPBE": [-0.27, 0.89, 3.3, 4.9, 6.1], "bonds_at_the_saddle": "Si–Si 2.64 Å", "log10_prefactor": 12.7}, {"step": "SiH3* → SiH2* + H*", "times": "1/2", "rev-vdW-DF2": [-0.28, 0.72, 4.3, 5.6, 6.5], "r²SCAN+rVV10": [-0.41, 0.74, 4.1, 5.4, 6.3], "optB88-vdW": [-0.21, 0.81, 3.4, 4.8, 5.8], "RPBE": [-0.11, 0.95, 1.8, 3.5, 4.7], "bonds_at_the_saddle": "Si–H 1.77 Å", "log10_prefactor": 11.9}, {"step": "SiH2* → SiH* + H*", "rev-vdW-DF2": [-0.39, 0.61, 7.3, 8.3, 9.0], "r²SCAN+rVV10": [-0.42, 0.65, 6.9, 8.0, 8.7], "optB88-vdW": [-0.35, 0.68, 6.6, 7.7, 8.5], "RPBE": [-0.4, 0.62, 7.3, 8.3, 9.0], "bonds_at_the_saddle": "Si–H 1.89 Å", "log10_prefactor": 13.7}, {"step": "SiH* → Si* + H*", "rev-vdW-DF2": [-0.32, 0.44, 9.1, 9.8, 10.3], "r²SCAN+rVV10": [-0.53, 0.49, 8.6, 9.4, 9.9], "optB88-vdW": [-0.29, 0.46, 8.8, 9.6, 10.1], "RPBE": [-0.44, 0.46, 8.8, 9.6, 10.1], "bonds_at_the_saddle": "Si–H 1.93 Å", "log10_prefactor": 13.6}, {"step": "2 H* → H2*", "times": "3/2", "rev-vdW-DF2": [1.23, 1.66, -3.5, -0.6, 1.4], "r²SCAN+rVV10": [1.59, 1.9, -6.1, -2.7, -0.3], "optB88-vdW": [1.2, 1.7, -4.0, -1.0, 1.1], "RPBE": [1.2, 1.7, -3.9, -0.9, 1.2], "bonds_at_the_saddle": "H–H 0.98 Å", "log10_prefactor": 14.0}, {"step": "H2* → H2(g)", "times": "3/2", "rev-vdW-DF2": [0.05, 0.05, 11.8, 11.7, 11.6], "r²SCAN+rVV10": [0.05, 0.05, 11.8, 11.8, 11.7], "optB88-vdW": [0.07, 0.07, 11.6, 11.5, 11.5], "RPBE": [-0.01, 0.0, 12.4, 12.3, 12.1], "log10_prefactor": 12.2}]}]}, "competing_reactions": {"fastest_steps_of_each_reactant_and_ligand": {"Pt(PF3)4*": [{"step": "Pt(PF3)4* → Pt(PF3)4(g)", "rev-vdW-DF2": [0.52, 0.52, 12.4, 13.1, 13.1], "r²SCAN+rVV10": [0.66, 0.66, 10.9, 12.0, 12.6], "optB88-vdW": [0.73, 0.73, 10.1, 11.3, 12.1], "RPBE": [-0.27, 0.0, 13.0, 13.1, 13.1], "log10_prefactor": 17.6}, {"step": "Pt(PF3)4* → Pt(PF3)3* + PF3*", "values": "as above"}], "Si2H6*": [{"step": "Si2H6* → Si2H6(g)", "rev-vdW-DF2": [0.35, 0.35, 11.6, 12.1, 12.4], "r²SCAN+rVV10": [0.37, 0.37, 11.4, 11.9, 12.2], "optB88-vdW": [0.44, 0.44, 10.6, 11.3, 11.7], "RPBE": [-0.22, 0.0, 13.0, 13.1, 13.1], "log10_prefactor": 15.2}, {"step": "Si2H6* → SiH3SiH2* + H*", "values": "as above"}, {"step": "Si2H6* → 2 SiH3*", "rev-vdW-DF2": [-1.56, 0.55, 6.4, 7.4, 8.1], "r²SCAN+rVV10": [-1.85, 0.48, 7.1, 8.0, 8.6], "optB88-vdW": [-1.5, 0.64, 5.4, 6.5, 7.4], "RPBE": [-1.53, 0.73, 4.5, 5.8, 6.7], "bonds_at_the_saddle": "Si–Si 2.54 Å", "log10_prefactor": 12.2}], "PF3*": [{"step": "PF3* → PF3(g)", "values": "as above"}, {"step": "PF3* → PF2* + F*", "rev-vdW-DF2": [-1.29, 0.72, 6.5, 7.8, 8.7], "r²SCAN+rVV10": [-1.45, 0.92, 4.4, 6.0, 7.2], "optB88-vdW": [-1.25, 0.7, 6.8, 8.0, 8.9], "RPBE": [-1.57, 0.63, 7.5, 8.6, 9.4], "bonds_at_the_saddle": "F–P 1.85 Å", "log10_prefactor": 14.1}]}, "the_precursor_alone": {"about": "One dose and purge of the precursor on the clean face at 400 °C, in rev-vdW-DF2's simulation.", "gases_given_off_less_taken_up_per_nm2": {"PF3(g)": 8.0, "Pt(PF3)4(g)": -2.0}, "left_on_each_nm2": {}, "one_of_its_routes": "5 PtSi(s) + Pt(PF3)4(g) → Pt6Si5(s) + 4 PF3(g)", "steps": [{"step": "Pt(PF3)4(g) → Pt(PF3)4*", "values": "as above"}, {"step": "Pt(PF3)4* → Pt(PF3)3* + PF3*", "values": "as above"}, {"step": "Pt(PF3)3* → Pt(PF3)2* + PF3*", "values": "as above"}, {"step": "Pt(PF3)2* → Pt(PF3)* + PF3*", "values": "as above"}, {"step": "Pt(PF3)* → Pt* + PF3*", "values": "as above"}, {"step": "PF3* → PF3(g)", "times": "4", "values": "as above"}, {"step": "Pt* → Pt(s)", "values": "as above"}, {"step": "6 PtSi(s) → Pt6Si5(s) + Si*", "reaction_energy_eV": {"rev-vdW-DF2": 0.8, "r²SCAN+rVV10": 0.7, "optB88-vdW": 0.73, "RPBE": 0.7}}, {"step": "Pt(s) + Si* → PtSi(s)", "values": "as above"}]}, "by_thermodynamics": {"about": "Each reactant's most favourable overall reaction by itself or with the film, whatever its rate, among the calculated solids and this network's gases, by rev-vdW-DF2's free energy at 300 °C.", "Pt(PF3)4": {"reaction": "5 PtSi(s) + Pt(PF3)4(g) → 2 Pt2Si(s) + 2 PtP2(s) + 3 SiF4(g)", "electronic energy, and free energy at 200, 300 and 400 °C with each gas at 1 bar, in eV": {"rev-vdW-DF2": [-10.28, -11.28, -11.47, -11.65], "r²SCAN+rVV10": [-10.92, -11.92, -12.11, -12.29], "optB88-vdW": [-10.7, -11.71, -11.89, -12.07], "RPBE": [-9.52, -10.53, -10.71, -10.89]}, "agreement": "The functionals agree on the sign at 300 °C, where they differ by up to 1.40 eV, or 12% of its mean size."}, "Si2H6": {"reaction": "Si2H6(g) → 2 Si(s) + 3 H2(g)", "electronic energy, and free energy at 200, 300 and 400 °C with each gas at 1 bar, in eV": {"rev-vdW-DF2": [-0.58, -1.56, -1.74, -1.92], "r²SCAN+rVV10": [-0.48, -1.46, -1.64, -1.82], "optB88-vdW": [-0.52, -1.49, -1.67, -1.86], "RPBE": [-0.12, -1.1, -1.28, -1.46]}, "agreement": "The functionals agree on the sign at 300 °C, where they differ by up to 0.46 eV, or 29% of its mean size."}}, "decomposition_in_the_gas": {"method": "Single points in Gaussian bases in our DFT code, on PBE0-D3(BJ) structures, for the single steps that a search with the learned potential OrbMol-v2 found likeliest. Saddles have transition-state theory's rates, and bonds that break without one a ceiling, from rejoining at every collision. The rates are for 10 Pa of the vapour in 100 Pa of N2, and are forward ones alone, so less is lost where the products rejoin. Surfaces, chains and routes of several steps aren't counted, and can be far faster. Against 5 measured rates of silanes' and aluminium alkyls' eliminations at high pressure, the rates were off by a mean factor of 18.1 in ωB97M-V, 19.8 in PBE0-D3(BJ) and 86.0 in r²SCAN-D4. As free-energy barriers, in ωB97M-V, 8 differences between them of over 0.2 eV (0.68 on average) were 29% off, and 100% had the right sign. So ωB97M-V missed our pass mark (tenfold, with differences under 50% off and 85% right in sign). No transition metal's rate was checked, nor the slowing at low pressure. These rates aren't in the simulation.", "Pt(PF3)4": {"fastest_at_400_°C": "Pt(PF3)4 → Pt(PF3)3 + PF3", "log10 of a ceiling on the calculated channels' forward rate per second at 200, 300 and 400 °C": {"ωB97M-V": [6.3, 6.7, 6.8], "PBE0-D3(BJ)": [6.0, 6.6, 6.7], "r²SCAN-D4": [5.8, 6.5, 6.7], "ωB97M(2)": [6.0, 6.6, 6.7], "CCSD(T)": [6.3, 6.7, 6.8]}}, "Si2H6": {"fastest_at_400_°C": "Si2H6 → SiH4 + SiH2", "doubts": ["Some of these results are doubtful; see the notes after them."], "log10 of the calculated channels' forward rate per second at 200, 300 and 400 °C": {"ωB97M-V": [-7.6, -3.8, -1.2], "PBE0-D3(BJ)": [-9.8, -5.4, -2.5], "r²SCAN-D4": [-9.9, -5.5, -2.6], "ωB97M(2)": [-8.0, -4.1, -1.5], "CCSD(T)": [-8.0, -4.1, -1.5]}, "notes_on_the_results": {"doubts": ["This molecule is one of the check's. At 327 °C and high pressure, ωB97M-V's rate for single molecules is 25 times too fast."]}}}}, "simulated_growth": {"about": "Simulated every 25 °C. Growth is the metal's atoms a nm² in the last cycle, and counts from 0.15. It's unlimited, as in chemical vapour deposition, if it's over 30 or if a dose of the precursor by itself still deposits over a quarter as much after 200 to 1,900 s of it, on the shared steps, which lack any traps or routes that this cycle's add. That deposit may then still be changing, by tenfold or more. What one reactant deposits otherwise is named at about that share, and etching is a net loss of the metal. Such rates assume an endless supply of gas. Self-limited growth needn't be saturated, since the cycle may clear the residues that stop a reactant by itself. A window is where growth is self-limited, the metal's share of the deposit is within 9 at.% of the film's, the precursor doesn't go on depositing with its residues, and no foreign solid is named. One is named only if it's favoured at the end of every dose (in unlimited growth, of the precursor's), among the elements and the incomplete set of compounds, nearly all binary, that were calculated. The face also has to hold over one atom a nm² of each of its foreign elements, even if only in whole ligands, so a solid may be favoured within a window too. Of several, the one that gains most for each of its atoms is named, though another may be more stable. Wherever growth passed those tests as self-limited, up to five cycles were also run with the precursor's dose 100 times as long, and likewise with that of any co-reactant with Al or Zn. The precursor's part of a deposit is its metal, and that co-reactant's is all the rest. Unless that part was then under 4.5 atoms a nm², or under 7.5 times the usual growth, whole runs followed with the dose 10 and 100 times as long, and one that swings gives its mean. A rise from one length to the next is steep if each usual dose's length adds over 0.15 atoms a nm², and over a quarter of the usual growth. Growth doesn't count as self-limited where that part passes 45 atoms a nm² (80 for the precursor on a metal, with a co-reactant of Si or B, or with one of Al or Zn where the precursor alone deposits under 0.15) with or after a steep rise, even if it then levels off. Where the hundredfold dose gave under 45, but over 13.5 and over 22.5 times the usual growth, a dose 1,000 times as long was run too, which counts only if its own rise is steep. All those runs start from the clean face, which a longer dose can poison sooner, so a rise can be missed. The amounts are given up to 400 °C, and not for the further runs. All four functionals put every checked deposition from a halide, a carbonyl or RuO4 too far uphill, by about half of its enthalpy's mean size, so a lack of growth, or etching, may be false even where they agree.", "doubt": "Any metal from the precursor by itself grows at this compound face's rates, though it would soon cover the face, so such growth may be false. At 650 °C in optB88-vdW the deposit rises in step with the precursor's dose, though the precursor alone deposits almost nothing. That run has only the shared steps, and may crowd the precursor's own O, N or Si differently, so either result may be false. Growth counts as self-limited at 600 to 650 °C in rev-vdW-DF2, though it's unlimited at a lower temperature. Only thresholds tell the two apart, so it may still rise in step with the dose. Near or below the simulated amounts of Si*, DFT's layers rebuild the face or react, so their saturation is unsure, and a real face may go on reacting. Whether rev-vdW-DF2 has a window rests on which adsorbates are assumed to crowd each other.", "rev-vdW-DF2": {"°C": [100, 150, 200, 250, 300, 350, 400], "Pt in a cycle": [0, 0, 0.095, 0.75, 1.2, 1.8, 1.9], "Si in a cycle": [0, 0, 0.095, 0.74, 1.2, 1.8, 1.9], "Pt from the precursor alone": [0, 0, 0, 0.24, 0.89, 1.5, 1.6], "atoms a nm² in a cycle with longer doses of Pt(PF3)4": {"225 °C": {"times as long": [1, 10, 100], "Pt": [0.34, 1.1, 6.9], "Si": [0.34, 1.1, 6.9]}}, "still_changing_in_the_last_cycle": "600 to 650 °C", "at_200_°C_where_the_cycles_give_no_growth": {"left_on_each_nm2": {"Si*": 12, "H*": 5.0, "Pt(PF3)*": 1.6}, "most_limiting_step": "Pt(PF3)* → Pt* + PF3*, in the dose and purge of Si2H6. Its barrier on the bare face is 1.55 eV. Made ten times faster both ways, it raises the growth a few cycles later from 0.095 to 0.44, the most of 15 tried that pile up no residue. Over the last 20 of 200 more cycles the mean growth is 0.44 with that haste, and 0.095 without. It makes a bare adatom, which real growth may not need."}}, "r²SCAN+rVV10": {"°C": [100, 150, 200, 250, 300, 350, 400], "Pt in a cycle": [0, 0, 0, 0.0067, 0.23, 2.4, 5.0], "Si in a cycle": [0, 0, 0, 0.0067, 0.23, 2.4, 5.0], "Pt from the precursor alone": [0, 0, 0, 0, 0.078, 1.1, 4.9], "at_275_°C_where_the_cycles_give_no_growth": {"left_on_each_nm2": {"Si*": 16, "H*": 5.0, "Pt(PF3)*": 4.5}, "most_limiting_step": "Pt(PF3)* → Pt* + PF3*, in the dose and purge of Si2H6. Its barrier on the bare face is 1.87 eV. Made ten times faster both ways, it raises the growth a few cycles later from 0.044 to 0.4, the most of 15 tried that pile up no residue. Over the last 20 of 200 more cycles the mean growth is 0.4 with that haste, and 0.044 without. It makes a bare adatom, which real growth may not need."}}, "optB88-vdW": {"°C": [100, 150, 200, 250, 300, 350, 400], "Pt in a cycle": [0, 0.019, 1.1, 5.2, 21, 50, 73], "Si in a cycle": [0, 0.019, 1.1, 5.2, 21, 50, 73], "Pt from the precursor alone": [0, 0.0061, 0.058, 1.2, 5.9, 9.6, 0.043], "the same if its residues can form solids": [0, 0.0061, 0.058, 1.2, 5.9, 16, 0.033], "atoms a nm² in a cycle with longer doses of Pt(PF3)4": {"200 °C": {"times as long": [1, 10, 100], "Pt": [1.1, 2.2, 13], "Si": [1.1, 2.2, 13]}, "225 °C": {"times as long": [1, 10, 100], "Pt": [3.4, 9.1, 47], "Si": [3.4, 9.1, 47]}, "250 °C": {"times as long": [1, 10, 100], "Pt": [5.2, 26, 84], "Si": [5.2, 26, 84]}}, "still_changing_in_the_last_cycle": "600 to 650 °C", "at_150_°C_where_the_cycles_give_no_growth": {"left_on_each_nm2": {"Si*": 10, "H*": 5.1, "Pt(PF3)*": 4.5}, "most_limiting_step": "Pt(PF3)* → Pt* + PF3*, in the dose and purge of Si2H6. Its barrier on the bare face is 1.48 eV. Made ten times faster both ways, it raises the growth a few cycles later from 0.019 to 0.19, the most of 14 tried that pile up no residue. Over the last 20 of 200 more cycles the mean growth is 0.19 with that haste, and 0.019 without. It makes a bare adatom, which real growth may not need."}}, "RPBE": {"°C": [100, 150, 200, 250, 300, 350, 400], "Pt in a cycle": [0, 0, 0, 0, 0, 0, 0], "Si in a cycle": [0, 0, 0, 0, 0, 0, 0], "Pt from the precursor alone": [0, 0, 0, 0, 0, 0, 0], "at_400_°C_where_the_cycles_give_no_growth": {"left_on_each_nm2": {"Si*": 11}}}, "rev-vdW-DF2, if every adsorbate crowds every other": {"50 to 650 °C": "no growth of PtSi"}}, "one_simulated_cycle": {"about": "Cycle 100 of rev-vdW-DF2's simulation at 225 °C, on each nm². Only the largest amounts are given.", "doses": [{"dose": "Pt(PF3)4", "gases_given_off_less_taken_up": {"PF3(g)": 1.1, "Pt(PF3)4(g)": -0.34, "H2(g)": 0.038}, "left_after_its_purge": {"Si*": 10, "H*": 4.9, "Pt(PF3)*": 1.0}, "change_in_solids": {"PtSi(s)": 0.12}}, {"dose": "Si2H6", "gases_given_off_less_taken_up": {"H2(g)": 0.47, "PF3(g)": 0.22, "Si2H6(g)": -0.17}, "left_after_its_purge": {"Si*": 11, "H*": 5.0, "Pt(PF3)*": 0.78}, "change_in_solids": {"PtSi(s)": 0.22}}]}}